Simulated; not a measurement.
{"formula": "C36H36N2Si2", "space_group": "P-1", "property": "orbital make-up of the electronic states", "method": {"name": "r²SCAN+rVV10, with Löwdin's projections of the states", "program": "our DFT code", "known_error": "In our tests on 61 crystals, our DFT code and VASP agreed within 0.05 eV on a centre and 1 point on a share nine times in ten, but another choice of orbitals often changes a share by 10 to 60% of itself, and typically moves a centre by 0.1 eV, or by 0.3 for an early metal's d and 0.7 for a metal's p."}, "notes": ["Our DFT code projects the states on free atoms' orbitals, made orthogonal by Löwdin's method, and our own script averages over energy, so counts and shares are approximate.", "A shell's centre is the mean energy of the middle 80% of its filled states, over all its element's atoms, and its marks are the means around their 10% and 90% points. Its count includes its share of the bonds, so a formally empty shell has one too.", "Energies are from the valence-band top, and states are counted down to −12 eV. A shell may have gaps between its marks, so its centre is a mean and needn't be a level. Weight in a distant band can pull a mark far out, and the centre too.", "The shares of the highest filled and the lowest empty state are means over any states that are degenerate with them. Those within 0.3 eV can differ, since a flatter band nearby can outweigh that state.", "The rest of the states lies in shells that aren't named, such as most elements' outer s, or in no orbital, as between the atoms."], "caution": "Some of these results are doubtful; see the notes after them.", "structure": {"cell": {"a": 5.808, "b": 7.767, "c": 17.565, "alpha": 99.81, "beta": 95, "gamma": 105.02}, "sites": [["N", "2i", 0.1348, 0.1195, 0.3629], ["H", "2i", 0.0626, 1.0052, 0.909], ["H", "2i", 0.0942, 0.4174, 0.1636], ["H", "2i", 0.1537, 0.1974, 0.9861], ["H", "2i", 0.1937, 0.7181, 0.5907], ["H", "2i", 0.1211, 0.602, 0.0659], ["H", "2i", 0.2202, 0.7182, -0.0082], ["H", "2i", 0.2905, 0.0986, 0.3474], ["H", "2i", 0.2654, 0.223, 0.2342], ["H", "2i", 0.2014, 0.6111, 0.4287], ["H", "2i", 0.2832, 0.0158, 0.9868], ["H", "2i", 0.2884, 0.0748, 0.6917], ["H", "2i", 0.3091, 0.7252, 0.3092], ["H", "2i", 0.3663, 0.5208, 0.6614], ["H", "2i", 0.2932, 0.9142, 0.1976], ["H", "2i", 0.3127, 0.525, 0.0036], ["H", "2i", 0.3803, 0.0597, 0.1317], ["H", "2i", 0.4105, 0.9353, 0.7883], ["H", "2i", 0.4996, 0.6982, 0.547], ["Si", "2i", 0.4595, 0.2041, 0.8952], ["C", "2i", 0.0278, 0.386, 0.2168], ["C", "2i", 0.0413, 0.2334, 0.3255], ["C", "2i", 0.0639, 0.0627, 0.4315], ["C", "2i", 0.1358, 0.6907, 0.6454], ["C", "2i", 0.1243, 0.2765, 0.2564], ["C", "2i", 0.1542, 0.5412, 0.7554], ["C", "2i", 0.1663, 0.0549, 0.5698], ["C", "2i", 0.2312, 0.58, 0.6849], ["C", "2i", 0.2171, 0.0961, 0.9492], ["C", "2i", 0.2297, 0.1193, 0.5003], ["C", "2i", 0.2549, 0.4327, 0.7978], ["C", "2i", 0.275, 0.6459, 0.0353], ["C", "2i", 0.3401, 0.3404, 0.8356], ["C", "2i", 0.3385, 0.1159, 0.6383], ["C", "2i", 0.3766, 0.7052, 0.4301], ["C", "2i", 0.4429, 0.9751, 0.1681], ["C", "2i", 0.4377, 0.7711, 0.3621], ["C", "2i", 0.4593, 0.2441, 0.5038]], "relaxed_in": "r²SCAN+rVV10", "starting_structure": "a measured one from the Crystallography Open Database"}, "values": {"filled_shells": {"N 2p": {"electrons_per_atom": 3.7, "centre_eV": -6.15, "lower_mark_eV": -10.7, "upper_mark_eV": -0.8}, "H 1s": {"electrons_per_atom": 0.6, "centre_eV": -5.76, "lower_mark_eV": -9.5, "upper_mark_eV": -3.7}, "Si 3p": {"electrons_per_atom": 1.6, "centre_eV": -3.98, "lower_mark_eV": -6.9, "upper_mark_eV": -2.5}, "C 2p": {"electrons_per_atom": 2.9, "centre_eV": -5.06, "lower_mark_eV": -9.4, "upper_mark_eV": -1.7}}, "shares_within_0.3_eV_of_the_valence_band_top_percent": {"C 2p": 76, "N 2p": 21, "H 1s": 1, "the rest": 2}, "shares_within_0.3_eV_of_the_conduction_band_bottom_percent": {"C 2p": 94, "H 1s": 2, "N 2p": 1, "the rest": 4}, "shares_of_the_highest_filled_state_percent": {"C 2p": 78, "N 2p": 19, "the rest": 2}, "shares_of_the_lowest_empty_state_percent": {"C 2p": 94, "H 1s": 2, "N 2p": 1, "the rest": 3}}, "ground_state": {"method": "r²SCAN+rVV10", "program": "our DFT code", "energy_above_hull_meV_per_atom": 209, "magnetic_order": "none"}, "notes_on_the_results": {"notes": ["What a shell has below the lowest energy that is counted, as in the 2s bands of N, O and F, is left out, so its count can be short. That limit may run through a band here, so the marks and centres of N 2p may depend on it.", "The remaining notes are on the crystal's structure and ground state.", "Its volume ends 7% smaller and its cell's c ends 7% shorter than in the measured structure from which it began. The calculation leaves out thermal and zero-point expansion.", "In our tests on crystals of molecules, so narrow a gap in r²SCAN+rVV10 was typically 25 to 40% narrower than HSE06's, which may itself be too narrow."]}, "run_times": {"this_property": ["Our DFT code, r²SCAN+rVV10 single point with density of states (76 atoms, 60 k-points, 320-point k-mesh for the density of states): 4.5 min on 16 vCPUs (Intel Xeon)."]}}